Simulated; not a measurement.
{"series": "F going under CoSi₂(110)", "what_changes": "the coverage", "about": "These values are gathered from the members' own records, and the series may have further members that aren't given here. A pair of members is compared in the methods that have both. The methods disagree on it if two put it in opposite orders, each by more than any stated margin, and it's otherwise too close to tell if one is within that margin. Signs are counted likewise. A percentage is null where the mean size is within the margin. Agreement between methods doesn't show that they're right.", "quantities": [{"quantity": "the shallow state's energy over that on the face, in eV", "methods_and_checks": ["Plane-wave PAW DFT in VASP 6.6.1, with its usual datasets at 450 eV. rev-vdW-DF2 made the structures, from the proposals of the learned potential PET-MAD. RPBE, BEEF-vdW and r²SCAN+rVV10 are single points on those, with all lengths scaled to each one's own lattice. The face is an ideal one, in a small cell with no other defect, and energies are electronic unless they say otherwise. The shallow zone is the first 2 to 3 Å under the face, and the deep one the next as many. The values are for one atom going under, while any others stay on the face. Our check against measurements, mostly quoted ones, had only lone atoms in pure metals, with no halogen and only two on a lattice site. It added the interstitials' zero-point energies. For the deepest H's energy against the enthalpy of solution in the bulk, in 14 cases (H), rev-vdW-DF2 was off by a mean 0.11 eV (24% of their mean size), and by 21% in the changes between them, which met our mark. The first figure is 42% in RPBE, 52% in BEEF-vdW and 23% in r²SCAN+rVV10. For the face's state against the deepest, beside the enthalpy of segregation, in 15 cases (C, S, Si and H), rev-vdW-DF2 was off by a mean 0.29 eV (23% of their mean size), and by 56% in the changes between them, which missed our mark. The first figure is 25% in RPBE, 25% in BEEF-vdW and 30% in r²SCAN+rVV10. Those on a lattice site were off by 0.70 eV (50%) and 0.75 eV (79%), against measurements that we had marked beforehand as weak. For the barriers against measured ones, most of which are of diffusion in the bulk and were set beside the inner hop's, in 15 cases (C, H, N and O), rev-vdW-DF2 was off by a mean 0.24 eV (18% of their mean size), and by 34% in the changes between them, which missed our mark. The first figure is 17% in RPBE, 19% in BEEF-vdW and 19% in r²SCAN+rVV10."], "members": [{"member": "1.2 on each nm²", "rev-vdW-DF2": 3.98, "RPBE": 4.21, "BEEF-vdW": 4.14, "r²SCAN+rVV10": 4.32}, {"member": "4.9 on each nm²", "note": "The shallow state isn't the lowest that was found. A structure with one of the film's atoms moved by over 1.5 Å lies 1.36 eV lower, in rev-vdW-DF2 on the structures' mesh, and such structures weren't sought for themselves. The deep state isn't the lowest that was found. A structure with a further guest on another site lies 0.16 eV lower, in rev-vdW-DF2 on the structures' mesh, and such structures weren't sought for themselves.", "rev-vdW-DF2": 3.37, "RPBE": 3.62, "BEEF-vdW": 3.52, "r²SCAN+rVV10": 3.58}, {"member": "9.9 on each nm²", "note": "The shallow and deep states lie at nearly one depth, on either side of the zones' boundary. The layer has rebuilt the face, with one of the film's atoms 1.5 Å off its clean site. The film's sites are counted from that form, and other such forms may be lower. The state on the face isn't the lowest that was found. A structure with one of the film's atoms moved by over 1.5 Å lies 0.38 eV lower, in rev-vdW-DF2 on the structures' mesh, and such structures weren't sought for themselves. The deep state has one of the film's atoms 1.3 Å off its site, so its energy includes that rearrangement.", "rev-vdW-DF2": 3.04, "RPBE": 3.24, "BEEF-vdW": 3.22, "r²SCAN+rVV10": 3.28}], "agreement": {"margin": 0.05, "all methods": {"on_each_member's_sign": {"agree": 3, "disagree": 0}, "on_each_pair's_order": {"agree": 3, "disagree": 0}}, "RPBE against rev-vdW-DF2": {"on_each_member's_sign": {"agree": 3, "disagree": 0}, "on_each_pair's_order": {"agree": 3, "disagree": 0}, "mean_difference": 0.227, "mean_absolute_difference_as_percent_of_the_mean_size": 6.5, "mean_absolute_difference_in_changes_between_members_as_percent_of_their_mean_size": 5.3}, "BEEF-vdW against rev-vdW-DF2": {"on_each_member's_sign": {"agree": 3, "disagree": 0}, "on_each_pair's_order": {"agree": 3, "disagree": 0}, "mean_difference": 0.163, "mean_absolute_difference_as_percent_of_the_mean_size": 4.7, "mean_absolute_difference_in_changes_between_members_as_percent_of_their_mean_size": 3.2}, "r²SCAN+rVV10 against rev-vdW-DF2": {"on_each_member's_sign": {"agree": 3, "disagree": 0}, "on_each_pair's_order": {"agree": 3, "disagree": 0}, "mean_difference": 0.263, "mean_absolute_difference_as_percent_of_the_mean_size": 7.6, "mean_absolute_difference_in_changes_between_members_as_percent_of_their_mean_size": 13.8}}}, {"quantity": "the deep state's energy over that on the face, in eV", "methods_and_checks": ["Plane-wave PAW DFT in VASP 6.6.1, with its usual datasets at 450 eV. rev-vdW-DF2 made the structures, from the proposals of the learned potential PET-MAD. RPBE, BEEF-vdW and r²SCAN+rVV10 are single points on those, with all lengths scaled to each one's own lattice. The face is an ideal one, in a small cell with no other defect, and energies are electronic unless they say otherwise. The shallow zone is the first 2 to 3 Å under the face, and the deep one the next as many. The values are for one atom going under, while any others stay on the face. Our check against measurements, mostly quoted ones, had only lone atoms in pure metals, with no halogen and only two on a lattice site. It added the interstitials' zero-point energies. For the deepest H's energy against the enthalpy of solution in the bulk, in 14 cases (H), rev-vdW-DF2 was off by a mean 0.11 eV (24% of their mean size), and by 21% in the changes between them, which met our mark. The first figure is 42% in RPBE, 52% in BEEF-vdW and 23% in r²SCAN+rVV10. For the face's state against the deepest, beside the enthalpy of segregation, in 15 cases (C, S, Si and H), rev-vdW-DF2 was off by a mean 0.29 eV (23% of their mean size), and by 56% in the changes between them, which missed our mark. The first figure is 25% in RPBE, 25% in BEEF-vdW and 30% in r²SCAN+rVV10. Those on a lattice site were off by 0.70 eV (50%) and 0.75 eV (79%), against measurements that we had marked beforehand as weak. For the barriers against measured ones, most of which are of diffusion in the bulk and were set beside the inner hop's, in 15 cases (C, H, N and O), rev-vdW-DF2 was off by a mean 0.24 eV (18% of their mean size), and by 34% in the changes between them, which missed our mark. The first figure is 17% in RPBE, 19% in BEEF-vdW and 19% in r²SCAN+rVV10."], "members": [{"member": "1.2 on each nm²", "rev-vdW-DF2": 3.58, "RPBE": 3.78, "BEEF-vdW": 3.72, "r²SCAN+rVV10": 3.83}, {"member": "4.9 on each nm²", "note": "The shallow state isn't the lowest that was found. A structure with one of the film's atoms moved by over 1.5 Å lies 1.36 eV lower, in rev-vdW-DF2 on the structures' mesh, and such structures weren't sought for themselves. The deep state isn't the lowest that was found. A structure with a further guest on another site lies 0.16 eV lower, in rev-vdW-DF2 on the structures' mesh, and such structures weren't sought for themselves.", "rev-vdW-DF2": 3.24, "RPBE": 3.38, "BEEF-vdW": 3.34, "r²SCAN+rVV10": 3.4}, {"member": "9.9 on each nm²", "note": "The shallow and deep states lie at nearly one depth, on either side of the zones' boundary. The layer has rebuilt the face, with one of the film's atoms 1.5 Å off its clean site. The film's sites are counted from that form, and other such forms may be lower. The state on the face isn't the lowest that was found. A structure with one of the film's atoms moved by over 1.5 Å lies 0.38 eV lower, in rev-vdW-DF2 on the structures' mesh, and such structures weren't sought for themselves. The deep state has one of the film's atoms 1.3 Å off its site, so its energy includes that rearrangement.", "rev-vdW-DF2": 2.85, "RPBE": 3.18, "BEEF-vdW": 3.17, "r²SCAN+rVV10": 3.05}], "agreement": {"margin": 0.05, "all methods": {"on_each_member's_sign": {"agree": 3, "disagree": 0}, "on_each_pair's_order": {"agree": 3, "disagree": 0}}, "RPBE against rev-vdW-DF2": {"on_each_member's_sign": {"agree": 3, "disagree": 0}, "on_each_pair's_order": {"agree": 3, "disagree": 0}, "mean_difference": 0.223, "mean_absolute_difference_as_percent_of_the_mean_size": 6.9, "mean_absolute_difference_in_changes_between_members_as_percent_of_their_mean_size": 26.0}, "BEEF-vdW against rev-vdW-DF2": {"on_each_member's_sign": {"agree": 3, "disagree": 0}, "on_each_pair's_order": {"agree": 3, "disagree": 0}, "mean_difference": 0.187, "mean_absolute_difference_as_percent_of_the_mean_size": 5.8, "mean_absolute_difference_in_changes_between_members_as_percent_of_their_mean_size": 30.1}, "r²SCAN+rVV10 against rev-vdW-DF2": {"on_each_member's_sign": {"agree": 3, "disagree": 0}, "on_each_pair's_order": {"agree": 3, "disagree": 0}, "mean_difference": 0.203, "mean_absolute_difference_as_percent_of_the_mean_size": 6.3, "mean_absolute_difference_in_changes_between_members_as_percent_of_their_mean_size": 12.3}}}, {"quantity": "the barrier from the face to the shallow state, in eV", "methods_and_checks": ["Plane-wave PAW DFT in VASP 6.6.1, with its usual datasets at 450 eV. rev-vdW-DF2 made the structures, from the proposals of the learned potential PET-MAD. RPBE, BEEF-vdW and r²SCAN+rVV10 are single points on those, with all lengths scaled to each one's own lattice. The face is an ideal one, in a small cell with no other defect, and energies are electronic unless they say otherwise. The shallow zone is the first 2 to 3 Å under the face, and the deep one the next as many. The values are for one atom going under, while any others stay on the face. Our check against measurements, mostly quoted ones, had only lone atoms in pure metals, with no halogen and only two on a lattice site. It added the interstitials' zero-point energies. For the deepest H's energy against the enthalpy of solution in the bulk, in 14 cases (H), rev-vdW-DF2 was off by a mean 0.11 eV (24% of their mean size), and by 21% in the changes between them, which met our mark. The first figure is 42% in RPBE, 52% in BEEF-vdW and 23% in r²SCAN+rVV10. For the face's state against the deepest, beside the enthalpy of segregation, in 15 cases (C, S, Si and H), rev-vdW-DF2 was off by a mean 0.29 eV (23% of their mean size), and by 56% in the changes between them, which missed our mark. The first figure is 25% in RPBE, 25% in BEEF-vdW and 30% in r²SCAN+rVV10. Those on a lattice site were off by 0.70 eV (50%) and 0.75 eV (79%), against measurements that we had marked beforehand as weak. For the barriers against measured ones, most of which are of diffusion in the bulk and were set beside the inner hop's, in 15 cases (C, H, N and O), rev-vdW-DF2 was off by a mean 0.24 eV (18% of their mean size), and by 34% in the changes between them, which missed our mark. The first figure is 17% in RPBE, 19% in BEEF-vdW and 19% in r²SCAN+rVV10."], "members": [{"member": "1.2 on each nm²", "rev-vdW-DF2": 4.21, "RPBE": 4.43, "BEEF-vdW": 4.34, "r²SCAN+rVV10": 4.56}, {"member": "4.9 on each nm²", "note": "The shallow state isn't the lowest that was found. A structure with one of the film's atoms moved by over 1.5 Å lies 1.36 eV lower, in rev-vdW-DF2 on the structures' mesh, and such structures weren't sought for themselves. The deep state isn't the lowest that was found. A structure with a further guest on another site lies 0.16 eV lower, in rev-vdW-DF2 on the structures' mesh, and such structures weren't sought for themselves.", "rev-vdW-DF2": 3.72, "RPBE": 4.0, "BEEF-vdW": 3.89, "r²SCAN+rVV10": 4.04}, {"member": "9.9 on each nm²", "note": "The shallow and deep states lie at nearly one depth, on either side of the zones' boundary. The layer has rebuilt the face, with one of the film's atoms 1.5 Å off its clean site. The film's sites are counted from that form, and other such forms may be lower. The state on the face isn't the lowest that was found. A structure with one of the film's atoms moved by over 1.5 Å lies 0.38 eV lower, in rev-vdW-DF2 on the structures' mesh, and such structures weren't sought for themselves. The deep state has one of the film's atoms 1.3 Å off its site, so its energy includes that rearrangement.", "rev-vdW-DF2": 3.24, "RPBE": 3.41, "BEEF-vdW": 3.38, "r²SCAN+rVV10": 3.47}], "agreement": {"margin": 0.05, "all methods": {"on_each_member's_sign": {"agree": 3, "disagree": 0}, "on_each_pair's_order": {"agree": 3, "disagree": 0}}, "RPBE against rev-vdW-DF2": {"on_each_member's_sign": {"agree": 3, "disagree": 0}, "on_each_pair's_order": {"agree": 3, "disagree": 0}, "mean_difference": 0.223, "mean_absolute_difference_as_percent_of_the_mean_size": 6.0, "mean_absolute_difference_in_changes_between_members_as_percent_of_their_mean_size": 11.3}, "BEEF-vdW against rev-vdW-DF2": {"on_each_member's_sign": {"agree": 3, "disagree": 0}, "on_each_pair's_order": {"agree": 3, "disagree": 0}, "mean_difference": 0.147, "mean_absolute_difference_as_percent_of_the_mean_size": 3.9, "mean_absolute_difference_in_changes_between_members_as_percent_of_their_mean_size": 4.1}, "r²SCAN+rVV10 against rev-vdW-DF2": {"on_each_member's_sign": {"agree": 3, "disagree": 0}, "on_each_pair's_order": {"agree": 3, "disagree": 0}, "mean_difference": 0.3, "mean_absolute_difference_as_percent_of_the_mean_size": 8.1, "mean_absolute_difference_in_changes_between_members_as_percent_of_their_mean_size": 12.4}}}]}